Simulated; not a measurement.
{"formula": "RbSmO2", "space_group": "R-3m", "property": "lattice thermal conductivity", "of": {"temperature_K": 600}, "method": {"name": "the phonons' Boltzmann equation with three-phonon, four-phonon and isotope scattering, and wave-like tunnelling between branches, on forces from r²SCAN", "program": "Our DFT code, phono3py 4.13 and FourPhonon 1.3, with our own scripts for the force constants", "known_error": "In our test of r²SCAN near 300 K on 7 crystals with such strongly damped phonons, it was typically a factor of 1.4 from the measured value, and mostly too low."}, "notes": ["The conductivity is a mean over directions, for the perfect lattice as it is at 0 K, whether or not that survives to this temperature.", "The force constants were fitted to the forces in 108 randomly displaced supercells, with Born charges found by perturbation theory in our DFT code with r²SCAN.", "The strongest bonds set the cubic forces' share, which says little of a loosely held atom.", "The carriers' medians are weighted by the heat that each mode carries, and that of the free path needn't be the product of the other two. These medians follow whichever modes still carry the heat, so more scattering can raise them.", "The carriers' speed along a direction is only its part that way, and the figures that name no direction are of the mean.", "Branches are counted from the lowest at each wavevector.", "The phonons' mesh has 3,969 wavevectors, and a listed mode's share of the heat is that of all its equivalent wavevectors together. The modes nearest Γ also stand for the longer waves that the mesh misses, so their shares, and those of the lowest frequencies, depend on the mesh. The four-phonon rates are sampled at random, so the lifetime and share of a mode that is scattered mostly that way can be far off.", "Tunnelling between branches is in the conductivity, and is left out of the shares of the heat and of the medians.", "The grains' walls are taken to scatter every phonon. The values by axis within one grain have the bulk crystal's tunnelling.", "The 4f levels of Sm, which scatter phonons and hold heat in a real crystal, are left out.", "Wavevectors q are in the reciprocal axes of the conventional cell.", "Our tests of these vibrations against measurement had no crystal with a partly filled 4f shell in the core.", "The remaining notes are on the crystal's structure and ground state.", "Sm is calculated as trivalent, with its 4f electrons held in the core, so their moment and levels are left out. Its PAW file is pslibrary's, regenerated with an added f projector that was set by agreement with VASP.", "Sm's empty 4f level may really lie below the conduction band, and narrow the gap.", "The gap in r²SCAN is usually too narrow, unless a real 4f level lies inside it."], "caution": "Some of these results are doubtful; see the notes after them.", "structure": {"cell": {"a": 3.582, "c": 19.619}, "sites": [["Rb", "3a", 0, 0, 0], ["Sm", "3b", 0, 0, 0.5], ["O", "6c", 0, 0, 0.2267]], "relaxed_in": "r²SCAN", "starting_structure": "a measured one from the Crystallography Open Database"}, "values": {"conductivity_W_per_m_K": 2.9, "conductivity_by_axis_W_per_m_K": {"a": 3.5, "b": 3.5, "c": 1.6}, "isotopically_pure_conductivity_W_per_m_K": 2.9, "conductivity_in_100_nm_grains_W_per_m_K": 2.5, "conductivity_by_axis_within_one_100_nm_grain_W_per_m_K": {"a": 3.1, "b": 3.1, "c": 1.4}, "frequency_below_which_heat_is_carried_in_100_nm_grains_cm-1": {"50%": 89, "90%": 184}, "percent_of_heat_by_the_lowest_three_branches_in_100_nm_grains": 50, "lattice_thermal_diffusivity_mm2_per_s": 1.3, "isochoric_heat_capacity_MJ_per_m3_K": 2.21, "heat_carriers": {"median_free_path_nm": 6.2, "median_speed_km_per_s": 2.5, "median_lifetime_ps": 3.0, "percent_of_heat_capacity_that_carries_half_the_heat": 3.3}, "heat_carriers_along_the_best_direction": {"median_speed_km_per_s": 2.1, "median_lifetime_ps": 2.8, "percent_of_heat_capacity_that_carries_half_the_heat": 2.4}, "heat_carriers_along_the_worst_direction": {"median_speed_km_per_s": 1.8, "median_lifetime_ps": 5.1, "percent_of_heat_capacity_that_carries_half_the_heat": 0.58}, "frequency_below_which_heat_is_carried_cm-1": {"50%": 82, "90%": 169}, "percent_of_heat_by_frequency_cm-1": {"0 to 50": 29, "50 to 100": 35, "100 to 150": 22, "150 to 200": 6, "200 to 250": 0, "250 to 300": 3, "over 300": 4}, "percent_of_heat_by_branch": {"1": 14, "2": 22, "3": 19, "4": 11, "5": 19, "6": 8, "7 to 12": 8}, "modes_that_carry_the_most_heat": [{"branch": 3, "at": "q = (1/21, 0, 0)", "equivalent_wavevectors": 6, "frequency_cm-1": 28, "speed_km_per_s": 5.3, "lifetime_ps": 25, "percent_of_heat": 3.9}, {"branch": 2, "at": "q = (1/21, 0, 0)", "equivalent_wavevectors": 6, "frequency_cm-1": 17, "speed_km_per_s": 3.2, "lifetime_ps": 48, "percent_of_heat": 2.7}, {"branch": 1, "at": "q = (1/21, 0, 1/3)", "equivalent_wavevectors": 6, "frequency_cm-1": 20, "speed_km_per_s": 2.7, "lifetime_ps": 45, "percent_of_heat": 1.8}, {"branch": 2, "at": "q = (1/21, 0, 1/3)", "equivalent_wavevectors": 6, "frequency_cm-1": 24, "speed_km_per_s": 3.0, "lifetime_ps": 26, "percent_of_heat": 1.3}, {"branch": 2, "at": "q = (0, 1/21, 1/3)", "equivalent_wavevectors": 6, "frequency_cm-1": 24, "speed_km_per_s": 3.0, "lifetime_ps": 25, "percent_of_heat": 1.2}, {"branch": 3, "at": "q = (0, 1/21, 1/3)", "equivalent_wavevectors": 6, "frequency_cm-1": 34, "speed_km_per_s": 4.3, "lifetime_ps": 10, "percent_of_heat": 1.1}, {"branch": 3, "at": "q = (1/21, 1/21, 1/3)", "equivalent_wavevectors": 12, "frequency_cm-1": 50, "speed_km_per_s": 4.4, "lifetime_ps": 5.6, "percent_of_heat": 0.9}, {"branch": 1, "at": "q = (1/21, 0, 0)", "equivalent_wavevectors": 6, "frequency_cm-1": 11, "speed_km_per_s": 2.2, "lifetime_ps": 31, "percent_of_heat": 0.8}], "heat_capacity_weighted_anharmonic_linewidth_percent_of_frequency": 5.3, "cubic_forces_at_classical_thermal_displacements_percent_of_harmonic": 28, "four_phonon_percent_of_heat_carrying_phonons_scattering": 21, "tunnelling_percent_of_conductivity": 9}, "ground_state": {"method": "r²SCAN", "program": "our DFT code", "energy_above_hull_meV_per_atom": 0, "magnetic_order_without_4f_moments": "none"}, "notes_on_the_results": {"notes": ["The conductivity would be 35% higher without four-phonon scattering, and 3% lower in the relaxation-time approximation.", "Our own correction for the longest sound waves, which phono3py's mesh samples poorly, gives 6% of the conductivity.", "Tunnelling isn't calculated again for the mean values without four-phonon scattering, with one isotope of each element and in grains, but is held at 0.25 W/(m K).", "By the fitted force constants, the lowest optical mode at Γ is 68 cm⁻¹, moving the atoms mostly perpendicular to c, with 68% of its kinetic energy on Rb and 30% on Sm; and the lowest mode of the waves that double the cell, at q = (0, 0, 3/2), is 42 cm⁻¹, moving the atoms mostly perpendicular to c, with 87% of its kinetic energy on Sm and 13% on O.", "At 600 K its phonons are strongly damped. Heat then also shifts their frequencies, which is left out, and can change the value by a third or more.", "A separate calculation of its harmonic spectrum, by frozen waves, found no imaginary mode at its own wavevectors."]}, "run_times": {"this_property": ["Drawing of randomly displaced supercells: 1 s on 4 vCPUs (AMD EPYC).", "Our DFT code, r²SCAN single point, 110 runs: from 6 s (16 atoms, 2×2×2 k-mesh) to 28 s (32 atoms, 2×2×2 k-mesh) on 4 vCPUs (AMD EPYC), summing to 25 min.", "Our DFT code, r²SCAN single point, 2 runs (32 atoms, 18 k-points): 15 to 20 s each on 16 vCPUs (AMD EPYC).", "Our DFT code, r²SCAN DFPT permittivity and Born charges with their ground state (4 atoms, 196 k-points, 256-point k-mesh for the field's response in a reduced basis, 672-point k-mesh for the sum of the electric susceptibility): 92 s on 4 vCPUs (AMD EPYC).", "phono3py and FourPhonon, phonon Boltzmann transport with three-phonon scattering and randomly sampled four-phonon processes, after a fit of force constants to given forces (4 atoms, 3,969 three-phonon q-points): 3.1 min on 16 vCPUs (Intel Xeon).", "Together these used 2.8 vCPU-hours."]}}